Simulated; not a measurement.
{"formula": "SnTe3O8", "space_group": "Ia-3", "property": "point defect", "of": {"defect": "Sn on Te's site"}, "method": {"name": "DD-RSH-CAM supercell at one k-point, with the atoms held where r²SCAN left them after a search in PBEsol, and corrected for its size", "program": "VASP 6.6.1, with our DFT code for the band gap and the permittivities, and pydefect 0.10.1 for the correction"}, "notes": ["Charges from 0 to −2 were calculated, in a supercell of 48 atoms whose images lie 9.7 Å apart. There, at one mean-value k-point, away from Γ, VASP relaxed eight defect structures with PBEsol, and then, with r²SCAN, the best at each charge that the defect held. A relaxation stops, often at its first step in the second functional, once it is predicted to gain under 4 meV more in the first or 8 meV in the second, and that gain is counted. One that runs out of steps may have up to 50 meV left. The size correction (after Kumagai and Oba) uses a static permittivity of 64.", "Only the nearest neighbours are listed, so longer bonds may be left out.", "In our tests on nine oxides of Zn, Cd or main-group metals, DD-RSH-CAM's gap was always wider than the measured one, by 0.7 eV on average. So this gap may be too wide, and levels may lie nearer one edge or both than is given.", "The remaining notes are on the crystal's structure and ground state.", "The gap in r²SCAN is typically 20 to 30% too narrow, by our tests."], "caution": "Some of these results are doubtful; see the notes after them.", "values": {"host_band_gap_eV": 5.81, "stable_charges": [0, -1, -2], "further_charges_may_be_stable": true, "transition_levels": [{"charges": "0/-1", "above_valence_band_eV": 3.19, "below_conduction_band_eV": 2.62}, {"charges": "-1/-2", "above_valence_band_eV": 3.6, "below_conduction_band_eV": 2.21}]}, "structure": {"cell": {"a": 11.256}, "sites": [["Sn", "8a", 0, 0, 0], ["Te", "24d", 0.2024, 0, 0.25], ["O", "16c", 0.1662, 0.1662, 0.1662], ["O", "48e", 0.0674, 0.1391, 0.5966]], "relaxed_in": "r²SCAN", "starting_structure": "a measured one from the Crystallography Open Database"}, "ground_state": {"method": "r²SCAN", "program": "our DFT code", "energy_above_hull_meV_per_atom": 0, "magnetic_order": "none"}, "notes_on_the_results": {"notes": ["VASP then ran DD-RSH-CAM on three of the defect's structures and on the perfect cell, with the atoms held. Those are the states that were stable in r²SCAN or might become so, and the hybrid hasn't tested any other charge. The valence-band top is the perfect cell's highest level, moved by r²SCAN's step from its k-point to the true top, and the gap of 5.8 eV is DD-RSH-CAM's by our DFT code. These values leave out spin–orbit coupling, which narrows the ground state's gap by 0.05 eV. DD-RSH-CAM's share of exact exchange falls from 100% at short range to 24% at long range, which is the inverse of the crystal's electronic permittivity, and is half way between at 0.4 Å.", "As the Fermi level rises through the gap, the defect's charge goes from 0 to −1, then −2. (0/−1) lies 3.19 eV above the valence-band top and 2.62 eV below the conduction-band bottom. (−1/−2) lies 3.60 eV above the valence-band top and 2.21 eV below the conduction-band bottom. No positive state was found to be stable in the gap.", "Counting from the valence-band top, the study from r²SCAN's energies, in HSE06's gap of 4.7 eV, has (0/−1) at 2.49 eV; (−1/−2) at 2.86 eV. That puts (0/−1) 2.16 eV and (−1/−2) 1.79 eV below HSE06's conduction-band bottom.", "At a charge of −2, it has 4 O at 2.12 to 2.33 Å, where Te had 4 O at 1.88 to 2.13 Å, and lies 0.3 Å off the site. At a charge of −1, with one unpaired electron and 54% of the atoms' spin on one Sn, it has 4 O at 2.00 to 2.21 Å, where Te had 4 O at 1.88 to 2.13 Å. At a charge of 0, it has 4 O at 1.94 to 2.10 Å, where Te had 4 O at 1.88 to 2.13 Å.", "At a charge of 0, DD-RSH-CAM leaves a force of 1.0 eV/Å, net of any in the perfect cell, on an atom, so that state might gain up to some tenths of an eV by relaxing.", "No run was made at a positive charge, since the search stops where PBEsol shows no level of the defect's own for more holes, so such a state isn't ruled out."], "on_the_method": {"known_error": "This sort of defect wasn't checked systematically, but donors' levels deeper than 0.1 eV were 0.4 eV from measured ones on average, and anion vacancies' 0.2 eV."}}, "run_times": {"this_property": ["Our DFT code, r²SCAN DFPT permittivity and Born charges with their ground state (48 atoms, 3×3×3 k-mesh, further k-points of its own for the field's response): 49 s on 16 vCPUs (AMD EPYC).", "Our DFT code, RPA@r²SCAN dielectric matrix at one q-point with its ground state (48 atoms, 1 k-point, 2,975 empty bands, 100 eV screening cutoff): 3.3 min on 16 vCPUs (Intel Xeon).", "Our DFT code, DD-RSH-CAM single point (48 atoms, 2×2×2 k-mesh): 4.8 min on 16 vCPUs (Intel Xeon).", "Our DFT code, r²SCAN single point (48 atoms, 3×3×3 k-mesh): 22 s on 4 vCPUs (Intel Xeon).", "Our DFT code, HSE06 single point (48 atoms, 2×2×2 k-mesh): 2.0 min on 16 vCPUs (Intel Xeon).", "Our DFT code, r²SCAN single point with band energies (48 atoms, 3×3×3 k-mesh, bands at 4 k-points): 21 s on 16 vCPUs (AMD EPYC).", "Our DFT code, r²SCAN DFPT Γ-point phonons, permittivity and Born charges with their ground state (48 atoms, 3×3×3 k-mesh, further k-points of its own for the field's response): 3.2 min on 16 vCPUs (AMD EPYC).", "pydefect, finite-size charge corrections, 9 runs: 2 to 3 s each on 4 vCPUs (AMD EPYC), summing to 24 s.", "Its runs, timed or not, include those on the perfect crystal, and the semilocal search for the defect's structures."]}}